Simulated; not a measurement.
{"film": "amorphous In–Ga–Sn–Zn oxide (In:Ga:Sn:Zn = 2:1:1:2)", "defect": "one added H", "series": "Added H atoms in amorphous In–Ga–Sn–Zn oxide (In:Ga:Sn:Zn = 2:1:1:2), from site to site", "method": "Plane-wave PAW DFT in our DFT code, at the one k-point (¼, ¼, ¼) and at the film's own fixed lattice. r²SCAN found the structures, with the middle of a smooth cutoff at 330 eV in the searches and then at 540 eV. HSE06, DD-PBE0 and HISS are single points at those structures, at 510 eV. DD-PBE0 has 1/ε∞ = 0.259 of exact exchange, by the film's calculated ε∞, and HISS is a double range-separated hybrid. An even number of electrons was relaxed without spin, and then tested for a lower magnetic state in r²SCAN, but in the hybrids only at saddles with a narrow gap. \"HSE06, relaxed\" is no single point, but has each structure converged again in HSE06. At each charge DFT relaxed starting structures about the site, and for a full shell that stayed there a learned potential proposed more. The lowest form at the site was taken, which needn't be the lowest in the cell. Where hops were searched, it then settled, step by step, into any lower minimum that it reaches with its electrons kept, either over less than 0.2 eV or, if that minimum is no hop away, by a way no higher than its lowest hop. Values are for the settled form unless they say otherwise. H was searched throughout one sphere, of radius 3.5 Å about an O, so its forms lie at different places. At +1 it's a hydroxyl. At −1 it was searched as H⁻ on metal, and separately as a hydroxyl beside two electrons that metals trap within 4.2 Å of the H, and a level takes the lower of those in each method unless it says otherwise. That second search mostly began by drawing two metals together as the O between them made way, or by making room for a lone pair on any Sn, Sb or Ge. It had no learned potential, hops or settling, so how fast its form arises is unknown, and charge 0 wasn't started from it. A formation energy has the Fermi level at the conduction edge, counts O from ½O₂ and H from ½H₂ at rest, and has Kumagai and Oba's correction for a charge's images. A level (q/q′) is the Fermi level at which those charges tie. Levels are counted from the same method's conduction edge in the perfect cell, with its atoms at rest, so a negative one is in the gap and a positive one in the band. That edge is at Γ, from a 2×2×2 mesh. Electrons that spread over more than a quarter of the atoms are the band's, and give no value. Atoms' shares and charges, lengths and harmonic wavenumbers are r²SCAN's. A free energy adds the ideal gas and three modes for each atom that comes or goes, and no other change in the film's vibrations or edges. To see whether the glass itself had relaxed, each full shell's form was undone, with any missing O put back in the best of up to 25 holes. A form one hop away wasn't, and may include such a gain. It's the end of one of the lowest few hops, and others may end lower. A metal counts as bonded to O and to H within 2.65 and 2.45 Å for In, 2.35 and 2.2 Å for Ga, 2.6 and 2.35 Å for Sn and 2.5 and 2.25 Å for Zn. A bond to O is broken or made if it passes that by 0.15 Å on both sides. Coordinates are in Å from the O, the vacant site, the H or the middle of two H.", "film's_making": "The film is modelled by 6 cubic and periodic cells of 145 atoms, with no surface and no hydrogen of their own. They're fully oxidised (In at +3, Ga at +3, Sn at +4, Zn at +2), so no cation dopes them, and they have no carriers. A learned potential cooled each from a melt, at 30 K/ps from 1,900 to 700 K, at no pressure. Its cations began mixed at random, and cells so small can't show whether they would separate. 1 more of this film's cells was dropped for beginning to crystallise. r²SCAN relaxed the cells to zero pressure, though a cube keeps a shear stress, mostly of 1 to 2 GPa, and aged them: it put a vacancy (neutral, and +2) or a proton at each O, or a hydride beside each metal atom, relaxed, undid that and relaxed again, and kept forms that were over 0.04 eV lower with no O–O or metal–metal bond. A wider search can still find lower ones. A sputtered or ALD film isn't made so, and its structure may differ.", "known_errors": "A random sample of defects was repeated, across some tens of amorphous oxides of In or Sn with various other cations. At the same structures, 34 r²SCAN levels differed in VASP by 0.03 eV, and 70 formation energies by 0.05 (root mean squares; 2 and 4% of the gap). From each method's conduction edge, 136 levels lay on average 0.53 eV higher in r²SCAN than in the RPA with G₀W₀'s edge, and 0.38 higher in HSE06 (20 and 14% of G₀W₀'s gap). DD-PBE0's and HISS's differed from the RPA's by 2 and 4% of it (root mean squares), though their gaps are 19 and 23% wider. None of those was a one-electron level, or that of a hydroxyl's own search. At 16 sites in ten oxides with other cations than In, Ga and Zn, about 50% more starts were added to r²SCAN's search for a hydroxyl at −1. Fourteen kept their energy within 0.05 eV. One came out 0.09 eV higher, and one 0.74 lower, which lowers its level by about a third of r²SCAN's gap. The following tests are of the same methods in amorphous In–Ga–Zn oxides. At 34 sites r²SCAN's search was repeated with twice the effort and another seed. Of their 60 forms, 49 kept their energy within 0.05 eV. Seven came out lower, by up to 0.4 eV (about 30% of r²SCAN's gap), and four higher, by up to 0.75. Forms in five compositions were relaxed again in cells eight times as large, in r²SCAN at the lower cutoff and with no new search. Some bare vacancies then gave their electrons to the band, and fell by 0.4 to 1.5 eV (30% of r²SCAN's gap or more), so the small cell can hold forms that a film wouldn't. They were all three neutral ones whose filled level lay within 0.3 eV of the conduction edge, three of 13 from there to 0.7, and seven of nine at +1 within 0.6, but none of 13 deeper forms. With electrons kept at the defect, 39 levels moved by 0.05 eV (root mean square; 4% of that gap), and 81 formation energies by 0.06, but 20 others, in which more than five atoms move over 0.5 Å, by 0.18 (15%). Those tests were made before the hydroxyl was searched at −1. With about twice the starts its energy stayed within 0.05 eV at 17 of 24 sites, fell at six, by up to 0.3 eV (about 25% of r²SCAN's gap), and rose at one, by 0.4. A site then also starts from the whole cell's other minima, which lowered about one in eight, by a median of 0.3 eV and up to 1.2. Others may be missed by as much. In cells eight times as large, 20 forms with two electrons trapped beside one H were relaxed again too. Five of the nine whose filled level lay over r²SCAN's conduction edge or within 0.3 eV of it gave them to the band, but none of 11 deeper ones. With their electrons kept, their levels moved by 0.05 eV (root mean square; 3% of r²SCAN's gap). With the hydroxyl, 13 r²SCAN levels differed in VASP by 0.02 eV (2% of the gap), and 11 lay on average 0.57 eV over the RPA's, HSE06's 0.36 over, DD-PBE0's 0.04 under and HISS's 0.06 over (19, 12, 1 and 2% of G₀W₀'s gap). The correction for images puts its whole charge at the H, which by a model of two point charges lowers its level by about 0.02 eV.", "lab_check": "Nothing that this method gives for defects in this film has been checked against measurements. Against six measured amorphous oxides with Sn or Mg, HSE06's gaps were on average 31% too narrow, and HISS's and DD-PBE0's 12 and 15% off (root mean squares). What follows is of the same method in oxides of In, Ga and Zn alone. We found no measured thermodynamic level or formation energy of this defect in an amorphous film, so those and their trends with composition are unchecked. r²SCAN and HSE06 make H a shallow donor in crystalline ZnO, In₂O₃ and β-Ga₂O₃, as H or muonium is observed to be, while DD-PBE0 and HISS put its (+1/−1) level 0.3 eV under β-Ga₂O₃'s conduction edge. In dense amorphous InGaZnO₄ each method makes the lowest H⁺ stabler than the lowest H⁻ up to the conduction edge, in all eight cells, and in HSE06 no neutral atom was stable at any of 58 sites, as measured carriers and muons imply. A hydroxyl beside two trapped electrons, which was searched after that check, is stabler than the cell's lowest H⁺ at the edge in one of them in DD-PBE0 and HISS, and in none in r²SCAN or HSE06. With no bar set, H⁻'s filled level there (at the 50 or so sites where it stood out from the valence band) was on average 27% shallower in HSE06 than a measured state that grows with H but may be OH's, and 3 to 6% deeper in HISS and DD-PBE0. Five of hydrogen's harmonic wavenumbers in crystalline ZnO and In₂O₃ were 5.3% from measured ones in r²SCAN (root mean square, with the stretches' anharmonicity taken out), which just misses our bar of 5%. HSE06's gap of amorphous InGaZnO₄ is 21% under measured ones, and DD-PBE0's and HISS's are 8 to 9% over.", "cell": {"atoms": "In20 Ga10 Sn10 Zn20 O85", "side_Å": 12.12, "film's_density_g/cm³": 6.36}, "site": "cell 5, site 96, an O that was chosen at random, apart from its cell's others", "cell's_gap_eV": {"r²SCAN": 1.31, "HSE06": 2.38, "DD-PBE0": 3.16, "HISS": 3.33, "HSE06, relaxed": 2.43}, "calculated_static_permittivity_in_the_correction": 14.9, "charges": [{"charge": "+1", "starting_structures": "56, of which 14 went to another place or bonding", "hydrogen_is": "a hydroxyl", "hydrogen": [{"nearest_O_Å": 0.966, "next_O_Å": 2.73, "between_those_O_Å": 3.09, "nearest_O's_metals": "Sn at 2.20 Å (6 O), Zn at 2.28 Å (5 O), In at 2.44 Å (7 O)", "Bader_charge_e": 0.55}], "from_the_chosen_site_Å": 3.25, "film's_change": {"furthest_move": "Zn by 1.02 Å", "move_over_0.5_Å": "1 Zn, 3 In and 3 O", "bonds_broken": "3 In–O and 3 Zn–O", "bonds_made": "4 In–O and 2 Zn–O"}, "atoms_within_3.5_Å_xyz": "H 0.00 0.00 0.00; O -0.34 0.89 0.14; Zn -2.54 0.47 -0.25; O -2.29 -1.42 -0.47; Sn 1.13 2.51 -0.09; O 0.03 -2.68 0.65; Zn 1.10 -2.32 -1.01; O 2.33 -1.43 0.44; In 1.16 -1.58 2.12; O 0.62 0.30 2.89; In -0.97 1.60 2.39; O 2.18 1.59 -1.56; O 2.48 1.62 1.17; In 3.31 0.19 -0.40", "H's_wavenumbers_cm⁻¹": [3745, 772, 585], "formation_energy_eV": {"r²SCAN": -1.32, "HSE06": -1.22, "DD-PBE0": -0.89, "HISS": -1.01, "HSE06, relaxed": -1.18}, "of_which_the_images'_correction_in_r²SCAN_eV": 0.05}, {"charge": "0", "searched_without": "any start from the hydroxyl beside trapped electrons, which with one electron may be a form too, and the lowest", "starting_structures": "2, of which 2 gave electrons to the conduction band", "no_form": "r²SCAN found none here, and the hybrids weren't tried."}, {"charge": "−1", "searched_as": "H⁻ on metal", "starting_structures": "45, of which 12 gave electrons to the conduction band and 3 went to another place or bonding", "hydrogen_is": "H on metal", "hydrogen": [{"nearest_O_Å": 2.307, "its_metals": "In at 1.75 Å (4 O), Zn at 1.77 Å (4 O), Sn at 2.24 Å (5 O)", "Bader_charge_e": -0.42}], "from_the_chosen_site_Å": 2.95, "film's_change": {"furthest_move": "O by 0.78 Å", "move_over_0.5_Å": "2 O, 4 Zn and 1 In", "bonds_broken": "1 In–O and 4 Zn–O", "bonds_made": "4 Zn–O"}, "atoms_within_3.5_Å_xyz": "H 0.00 0.00 0.00; In 0.98 -1.37 0.48; Zn 0.48 1.71 -0.06; Sn -1.99 -0.91 -0.47; O -1.61 0.74 -1.48; O 1.11 1.21 -1.86; O 0.05 1.63 1.88; O -0.75 -2.47 -0.03; O -2.12 -0.34 1.45; O 1.03 -1.32 -2.38; O 2.87 -0.54 -0.15; Zn -1.93 1.60 1.73; O 1.04 -1.29 2.59; In -0.57 -0.06 -3.19; O -0.49 3.35 -0.55; Zn 1.02 0.51 3.26; Sn 2.64 -0.08 -2.24", "H's_wavenumbers_cm⁻¹": [1782, 998, 629], "highest_filled_Kohn–Sham_level_with_over_8%_on_H,_where_near_or_over_the_valence_edge_eV": {"r²SCAN": -0.66, "HSE06": -1.6, "DD-PBE0": -2.37, "HISS": -2.41, "HSE06, relaxed": -1.7}, "formation_energy_eV": {"r²SCAN": 1.29, "HSE06": 1.14, "DD-PBE0": 0.79, "HISS": 0.62, "HSE06, relaxed": 1.08}, "of_which_the_images'_correction_in_r²SCAN_eV": 0.11, "a_lower_form_one_hop_away": {"hop": "from H on metal to a hydroxyl", "barrier_in_r²SCAN_eV": 0.59, "formation_energy_eV": {"r²SCAN": 1.06, "HSE06": 0.9, "DD-PBE0": 0.58, "HISS": 0.72, "HSE06, relaxed": 0.82}}}, {"charge": "−1", "searched_as": "a hydroxyl beside two trapped electrons", "starting_structures": "123, of which 69 gave electrons to the conduction band, 9 went to another place or bonding and 8 trapped their charge elsewhere in the film", "hydrogen_is": "a hydroxyl", "hydrogen": [{"nearest_O_Å": 0.972, "next_O_Å": 2.3, "between_those_O_Å": 3.25, "nearest_O's_metals": "In at 2.25 Å (6 O), Ga at 2.26 Å (6 O), Zn at 2.27 Å (5 O)", "Bader_charge_e": 0.57}], "trapped_electrons": {"of_the_highest_filled_level": "In with 5 O has 24% (and gains 0.73 e), In with 4 O has 7% (and gains 0.22 e)", "closest_of_those_metals": "In–In at 3.24 Å, against 3.50 in the perfect film"}, "from_the_chosen_site_Å": 2.42, "film's_change": {"furthest_move": "O by 1.54 Å", "move_over_0.5_Å": "1 O", "bonds_broken": "2 In–O", "bonds_made": "1 Zn–O"}, "atoms_within_3.5_Å_xyz": "H 0.00 0.00 0.00; O 0.34 -0.89 0.19; O -0.45 2.06 -0.92; In -0.47 -2.46 -1.20; In -0.73 0.80 -2.58; Ga 0.63 -1.36 2.39; O -1.98 1.31 1.59; In -2.83 -0.27 -0.36; O 0.83 0.61 2.74; Zn 2.40 -1.72 -0.28; In 2.41 0.98 1.45; O 2.42 1.67 -0.52; O 2.53 -1.25 1.60; O -1.29 -1.51 2.65; O -0.83 -1.28 -2.98; O -2.18 -2.72 0.05; O 1.50 -2.52 -1.89", "H's_wavenumbers_cm⁻¹": [3608, 891, 571], "trapped_electrons'_Kohn–Sham_level_eV": {"r²SCAN": 0.09, "HSE06": -0.33, "DD-PBE0": -1.01, "HISS": -0.68, "HSE06, relaxed": -0.55}, "formation_energy_eV": {"r²SCAN": 0.7, "HSE06": 0.61, "DD-PBE0": 0.3, "HISS": 0.56, "HSE06, relaxed": 0.53}, "of_which_the_images'_correction_in_r²SCAN_eV": 0.06, "relaxed_at_+1,_in_r²SCAN_at_the_lower_cutoff": {"over_the_form_given_at_+1_eV": 0.29, "film's_furthest_atom_from_its_first_place_Å": 0.52}}], "level_(+1/−1)_from_the_conduction_edge_eV": {"r²SCAN": 1.01, "HSE06": 0.92, "DD-PBE0": 0.6, "HISS": 0.78, "HSE06, relaxed": 0.86}, "that_level_with_each_form_at_−1_eV": {"searched as H⁻ on metal": {"r²SCAN": 1.31, "HSE06": 1.18, "DD-PBE0": 0.84, "HISS": 0.82, "HSE06, relaxed": 1.13}, "searched as a hydroxyl beside two trapped electrons": {"r²SCAN": 1.01, "HSE06": 0.92, "DD-PBE0": 0.6, "HISS": 0.78, "HSE06, relaxed": 0.86}}, "that_level_with_the_lower_forms_one_hop_away_eV": {"r²SCAN": 1.01, "HSE06": 0.92, "DD-PBE0": 0.6, "HISS": 0.78, "HSE06, relaxed": 0.86}, "stable_charge_at_the_conduction_edge,_before_any_hop": {"r²SCAN": "+1", "HSE06": "+1", "DD-PBE0": "+1", "HISS": "+1", "HSE06, relaxed": "+1"}, "those_methods_agree_on_it": true, "notes": ["At charge +1, the film doesn't go back once the defect is undone, but in r²SCAN stays 0.12 eV over where it began.", "In the second form at −1, in r²SCAN, the highest filled level lies over the conduction edge or within 0.3 eV of it, so in a larger cell the band may take its electrons.", "In the second form at −1, a start whose charge was trapped further off, and so doesn't count as this defect's, lay 0.2 eV lower in the search.", "In the second form at −1, the film doesn't go back once the defect is undone, but in r²SCAN stays 1.14 eV over where it began."], "note_on_the_runs": "A run of rough relaxations has up to four, with the time of all and the steps of the longest.", "run_times": ["rough r²SCAN relaxations of a search, in our DFT code, 67 runs (145 to 146 atoms): 60 to 1,202 s each on 4 vCPUs (AMD EPYC, AMD EPYC 9755, Intel Xeon).", "relaxations with a learned potential, and not DFT, 2 runs (146 atoms): 6 to 7 s each on one shared H100.", "r²SCAN relaxation and single point, in our DFT code, 7 runs (145 to 146 atoms): 122 to 325 s each on 8 vCPUs (AMD EPYC, AMD EPYC 9755, Intel Xeon).", "single points in HSE06, DD-PBE0, HISS, with the search for lower states, in our DFT code, 4 runs (145 to 146 atoms): 37 to 49 s each on one H100.", "HSE06 relaxation and single point, in our DFT code, 4 runs (145 to 146 atoms): 22 to 28 s each on one H100.", "r²SCAN force constants by finite differences, in our DFT code, 3 runs (146 atoms): 270 to 366 s each on 8 vCPUs (AMD EPYC 9755, Intel Xeon).", "the molecule H₂ in each method, in our DFT code (2 atoms): 61 s on one H200.", "single points in r²SCAN, HSE06, DD-PBE0, HISS, with the search for lower states, in our DFT code (145 atoms): 97 s on one H100.", "single points in HSE06, with the search for lower states, in our DFT code (145 atoms): 36 s on one H100."]}